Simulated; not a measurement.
{"title": "Selective deposition: Ru(tmm)(CO)₃ [tricarbonyl(trimethylenemethane)ruthenium] on a layer of the inhibitor Hhfac [hexafluoroacetylacetone (enol)] on amorphous Si₃N₄ with 4.3 NH₂ and 4.3 NH per nm²", "layer": {"each_molecule_binds_by": "Hhfac + NH₂* → C₅HO₂F₆* + NH₃", "molecules_in_the_full_cell": 2, "molecules_per_nm2": 1.7, "note": "The layer is taken as given here, whether or not it would form and last at a process's temperature."}, "notation": "A star marks what is bound to the surface, and an inhibitor's group is written as its formula in square brackets.", "series": [{"series": "Selective deposition: Ru(tmm)(CO)₃ [tricarbonyl(trimethylenemethane)ruthenium] on a layer of Hhfac [hexafluoroacetylacetone (enol)] on each surface", "what_changes": "the surface"}, {"series": "Selective deposition: each precursor on a layer of Hhfac [hexafluoroacetylacetone (enol)] on amorphous Si₃N₄ with 4.3 NH₂ and 4.3 NH per nm²", "what_changes": "the precursor"}, {"series": "Selective deposition: Ru(tmm)(CO)₃ [tricarbonyl(trimethylenemethane)ruthenium] on a layer of each inhibitor on amorphous Si₃N₄ with 4.3 NH₂ and 4.3 NH per nm²", "what_changes": "the inhibitor"}], "method": {"slab": "The slab was cut from a glass that learned NEP potentials quenched from the melt, and that r²SCAN+rVV10 relaxed to zero stress. Its lower part is held, and the cut bonds there are capped with H. The learned PET-MAD-S 1.6 annealed both the glass and the slab's top, and r²SCAN+rVV10 then chose among several forms. Learned potentials proposed the layer's packing. For this record DFT relaxed all but the 39 held atoms of the slab's 127 (Si₃₁C₁₀H₂₆N₄₄O₄F₁₂), in a periodic cell of 10.73 by 10.87 Å at 87° (1.16 nm²) that is 32.5 Å high. Those atoms and that height are the full layer's.", "dft": "Plane-wave PAW DFT, with a cutoff of 570 eV (around which the plane waves fade out), the Γ point alone, Gaussian smearing of 0.01 eV and a dipole correction. Each gas is one molecule in a box, at the same cutoff. Structures were converged on r²SCAN+rVV10's own forces, to 0.05 eV/Å, or at worst 0.1, unless a doubt says otherwise, by our optimiser, in which a learned potential only chooses the next point. Each energy is then a single point with a search for lower electronic states, magnetic ones included. The values in HSE06-D3(BJ), optB88-vdW, rev-vdW-DF2 and ωB97M-V are such single points on r²SCAN+rVV10's structures, and not those methods' own minima or saddles.", "search": "The structures were proposed by the potential PET-MAD (PET-MAD-S 1.6, learned from r²SCAN without spin), with D3(BJ) added. For binding, the whole precursor was dropped on the layer from up to 32 starts, and the lowest were briefly annealed with the layer. A reaction's own start counts as bound too, unless the potential's way in to it has a hump that would hinder it. A lower start behind such a hump is noted, or listed as a reaction if it binds by over 1.8 eV. Each search's energies count from the lowest, in DFT, of a few forms of the layer alone, among them any lower one that it had itself made. These reactions were searched, unless a note says otherwise: the sort that is fastest on the clean face and up to two others, at the roomiest places that the layer leaves, and the likeliest of a few sorts of attack on the inhibitor. For each, the precursor was lowered into the layer from up to 32 starts, held with its bonds half made, and annealed. The lowest structures were climbed to saddles, or scanned along those bonds. Where the top was low, the precursor was also drawn back out by stages, to look for a higher point on its way in. DFT then converged the best path's top and its products, but didn't follow the path between them. A saddle has a negative curvature in DFT along the reacting bonds, and may have soft unstable motions besides. Where none was reached, the top is a structure that springs held, without the springs' energy, which can lie above or below the true saddle. Where the way in has a top too, the values are for the one whose free energy at 500 K is estimated to be higher, and each rate takes whichever is higher by its own method and temperature. A second learned potential also annealed some of the best structures, and its structure is used where DFT found that clearly lower. A lower pose or path, or another reaction altogether, may exist.", "states": "All of these are r²SCAN+rVV10's, unless a key names another method. An atom's number is its place in the cell, and a bonded neighbour is any atom within about 1.3 times the sum of the covalent radii, which at a saddle can be a mere contact. Energies count from the surface before the step, with any arriving gas far away. A slab's gap and edges are those of the whole thin slab at its k-points, surface states and underside included, so they aren't the material's own. The dipole is the whole cell's, and is positive where its positive end is on top. The room above a site is the mean distance to the inhibitors' nearest heavy atom from points 1.5, 3 and 4.5 Å above it, each counted up to 6 Å. Positions are those of the precursor and the atoms that hold it, with the vacuum along +z.", "rates": "Rates are by transition-state theory, from each named method's energies on r²SCAN+rVV10's structures, with a value for each temperature. The spread is the range of the methods' logarithms. rev-vdW-DF2 and optB88-vdW are close kin, so their agreement shows little. Gases are ideal, with their translation, rigid rotation, symmetry number and spin. Calculated vibrations are r²SCAN+rVV10's harmonic ones, of the whole molecule and of the surface's light atoms that it engages. A small imaginary one counts as real, and any under 50 cm⁻¹ is raised to that. Estimated vibrations come from a rule of ours, which turns a gas's rigid motions into soft vibrations and is fitted to calculated ones, so their prefactors are only typical ones. On 919 calculated states, most of them outside that fit, it misses the free energy's thermal part by 12% on average (about 13-fold in a rate at 280 °C), and by far more with bulky ligands, so it's shifted to match a like calculated state where there is one. For a bulky precursor that is bonded or reacting on an insulator's layer, that shift instead comes from fits of ours to how tightly its structure is held, made on about 4,000 calculated states. With each face left out in turn, they miss those states' thermal part by 5% on average (about threefold in a rate at 250 °C). They're less sure in the most crowded states, and at a top that is no saddle. Every site is taken to cover 0.2 nm², to match the calculated one, to ignore its neighbours and to trap each molecule that strikes it while it's empty. Desorption follows from that by detailed balance. “At once” marks a constant over kT/h, about 10¹³ s⁻¹, where this theory fails and no spread is given. A reaction's rate is how fast an unreacted site is converted for good, if that were its only reaction. A product can fall back until its by-product leaves, or until a further step uses it up, which is assumed to take a second. Only the time that a site spends unreacted is counted, so a rate can exceed that step's. The rate includes the wait for a molecule, so it can't exceed the collisions, and methods that all reach that limit may still differ on the barrier. Tunnelling, other conformers and a weakly bound molecule's free gliding are left out, so the spread isn't the whole error. These are single steps on an ideal face, and not rates of growth."}, "known_errors": ["This method's transition states missed our check against measurements: r²SCAN+rVV10 put 18 of 19, mostly of small molecules on silicon and metals, lower against the gas than experiments do, and was off by 0.38 eV on average (76% of their mean size, or 3.7 decades in a rate at 250 °C), and rev-vdW-DF2 by 0.30 eV (59%). A second check judged r²SCAN+rVV10's mean errors by pass marks that we fixed beforehand. Its measurements are mostly of small molecules, and its desorptions mostly of weakly bound ones, near 200 K. The 55 free-energy barriers to desorption from metals were 22% off, mostly too high, which passes, but is no better than guessing one value for all (rev-vdW-DF2 was 30% off, mostly too low, and misses). Without Au and Ag r²SCAN+rVV10's error is 32%, which would miss. The 31 on bare oxides and graphite were 18% off, which passes (rev-vdW-DF2 was 29% off, and misses). The 20 prefactors of desorption were 1.5 decades off, mostly too high, which only just passes, but is no better than guessing one value for all. The 16 free-energy barriers to a first reaction on metals were 26% off, mostly too low, which misses (rev-vdW-DF2 was 26% off, mostly too low, and misses). The 14 free-energy barriers to a layer's decomposition on metals were 51% off, mostly too high, which misses, and is no better than guessing one value for all (rev-vdW-DF2 was 50% off, and misses). The worst was four times too high, in a perfect layer that left its fragments no free site, and 3 more layers gave no value. The 10 chances that a precursor reacts at a collision were 4.2 decades off, too high in 8, which misses, and is no better than guessing one value for all (rev-vdW-DF2 was 4.0 decades off, too high in 8, and misses). About half of those references are our estimates from the dose that saturates a face, whereas the calculation is for its best site. The 12 chances that H₂ or CH₄ reacts at a collision with a metal were 1.6 decades off, too high in 12, which passes (rev-vdW-DF2 was 1.0 decades off, too high in 10, and passes). The 43 full layers' densities were 27% off, which misses. On metals the outcome was right for 42 of 43 molecules that react on heating, and 18 of 27 that leave whole, which misses. Another 5 of its slowest cases hadn't ended. No rate was checked for a precursor of Mo, Ru or Hf, on a native oxide, or for any precursor on a layer.", "The layer is one packing in a small periodic cell, on an ideal slab, and a missing molecule repeats in every cell. A real layer has a range of gaps, and boundaries and dirt, and can spread aside to make room. A co-reactant can also change it, as by hydrolysing a silane's remaining ligands. So these numbers don't say whether a real film grows. No barrier in a layer has been checked against a measurement.", "Forty cases on layers were searched again, from another seed and with twice the effort. In r²SCAN+rVV10, 76 bound states moved by 0.06 eV on average (5% of the binding), and three were lower by 0.2 to 0.9 eV. 126 reactions' tops moved by 0.15 eV (13% of their mean distance from the gas's level): 12 were lower by 0.2 to 1.3 eV, and 14 higher by 0.2 to 1.0. So the fastest rate at 250 °C moved over a hundredfold on 17 of 75 faces. Both searches share their potentials and their rules for sites, and can miss the same path.", "Outside the rates, energies are electronic ones, extrapolated to no smearing, with no zero-point, thermal or entropy terms and no spin–orbit coupling. They hold for this slab and coverage, and the slab's size wasn't varied for this case.", "These are calculated steps on ideal slabs, and no forecast of whether or where a film grows, even where the methods agree. A rule that we built on such steps called 22 of 50 published cases of selective deposition rightly (44%), where always saying “no selectivity” gets 25.", "The Si₃N₄ slab isn't in its lowest form. The values here count from the slab as it was prepared, unless they say otherwise."], "doubts": ["This is one patch of 1.2 nm² of one glass, whose sites differ from each other and from other patches'. Its top has tetrahedra that share an edge, which may be unusually reactive."], "on_the_full_layer": {"the_layer_alone": {"room_above_the_roomiest_site_Å": 2.5, "gap_eV": {"r²SCAN+rVV10": 1.52, "HSE06-D3(BJ)": 2.53}, "band_edges_from_the_vacuum_eV": {"r²SCAN+rVV10": {"highest_filled": -5.36, "lowest_empty": -3.85}, "HSE06-D3(BJ)": {"highest_filled": -5.97, "lowest_empty": -3.43}}, "dipole_e_Å": -0.03}, "binding": {"value": {"quantity": "adsorption energy of the whole precursor, which is negative where it binds", "eV": {"r²SCAN+rVV10": -0.56, "HSE06-D3(BJ)": -0.45, "optB88-vdW": -0.69, "rev-vdW-DF2": -0.44}, "agreement": "The slab's 4 methods with dispersion agree on the sign, and span 0.25 eV, or 45% of r²SCAN+rVV10's value."}, "held_by": "no bond or hydrogen bond, going by distances", "shortest_distances_Å": {"its H to an inhibitor's F": 2.48}, "height_of_its_Ru_above_the_undisturbed_layer's_highest_heavy_atom_Å": 1.4, "bader_charge_of_the_bound_molecule_e": 0.02}, "reactions": [{"sort": "loss of its CO to the gas", "equation": "Ru(tmm)(CO)₃ → Ru(tmm)(CO)₂* + CO"}, {"sort": "addition of the face's N–H to its tmm ligand and its Ru", "equation": "N–H* + Ru(tmm)(CO)₃ → N–Ru(CO)₃(tmm·H)*"}, {"sort": "an attack at a lone pair of the inhibitor's O", "equation": "[C₅HF₆O₂]* + Ru(tmm)(CO)₃ → [C₅HF₆O₂]Ru(tmm)(CO)₂* + CO", "outcome": "DFT converged a saddle, which in the learned potential leads from the whole precursor to the products. On the way in between the inhibitors, the potential found no hump that lay above both its own top of the reaction and a level 1.1 eV under the gas.", "doubts": ["Its by-product was started where a simple model of dispersion holds it well, so it may bind more strongly elsewhere on the surface."], "values": [{"quantity": "energy of the saddle, from the layer and the gas apart", "eV": {"r²SCAN+rVV10": 1.56, "HSE06-D3(BJ)": 1.76, "optB88-vdW": 1.36, "rev-vdW-DF2": 1.78}, "agreement": "The slab's 4 methods with dispersion agree on the sign, and span 0.42 eV, or 27% of r²SCAN+rVV10's value."}, {"quantity": "barrier, from the bound precursor to the saddle", "eV": {"r²SCAN+rVV10": 2.12, "HSE06-D3(BJ)": 2.21, "optB88-vdW": 2.05, "rev-vdW-DF2": 2.21}, "agreement": "The slab's 4 methods with dispersion span 0.16 eV, or 8% of r²SCAN+rVV10's value."}, {"quantity": "reaction energy with all the products on the surface, from the layer and the gas apart", "eV": {"r²SCAN+rVV10": 1.08, "HSE06-D3(BJ)": 1.35, "optB88-vdW": 0.89, "rev-vdW-DF2": 1.28}, "agreement": "The slab's 4 methods with dispersion agree on the sign, and span 0.46 eV, or 43% of r²SCAN+rVV10's value."}, {"quantity": "reaction energy with its last product in the gas, from the layer and the gas apart", "eV": {"r²SCAN+rVV10": 1.26, "HSE06-D3(BJ)": 1.45, "optB88-vdW": 1.1, "rev-vdW-DF2": 1.39}, "agreement": "The slab's 4 methods with dispersion agree on the sign, and span 0.35 eV, or 28% of r²SCAN+rVV10's value."}], "states": [{"state": "the reaction's top", "energy_eV": 1.56, "lengths_Å": {"Ru128–O100": 2.77, "Ru128–C139": 3.02}, "height_of_its_Ru_above_the_undisturbed_layer's_highest_heavy_atom_Å": -0.2, "bonded_neighbours_Å": {"O100": "C101 1.23", "Ru128": "C141 1.88, C143 1.89, C130 2.07, C132 2.12, C129 2.25, C131 2.29", "C139": "O140 1.13"}, "bader_charges_e": {"O100": -1.16, "Ru128": 0.86, "C139": 1.18}, "gap_eV": {"r²SCAN+rVV10": 1.62, "HSE06-D3(BJ)": 2.61}, "dipole_e_Å": 0.03}, {"state": "the products on the surface", "energy_eV": 1.08, "lengths_Å": {"Ru128–O100": 2.25, "Ru128–C139": 6.3}, "height_of_its_Ru_above_the_undisturbed_layer's_highest_heavy_atom_Å": -0.3, "bonded_neighbours_Å": {"O100": "C101 1.26, Ru128 2.25", "Ru128": "C141 1.89, C143 1.91, C130 2.07, C132 2.16, C129 2.27, C131 2.27, C101 2.40, O100 2.25", "C139": "O140 1.13"}, "bader_charges_e": {"O100": -1.13, "Ru128": 0.91, "C139": 1.22}, "gap_eV": {"r²SCAN+rVV10": 1.42, "HSE06-D3(BJ)": 2.44}, "dipole_e_Å": 0.2}, {"state": "the surface without what leaves", "energy_eV": 1.26, "lengths_Å": {"Ru128–O100": 2.26}, "height_of_its_Ru_above_the_undisturbed_layer's_highest_heavy_atom_Å": -0.3, "bonded_neighbours_Å": {"O100": "C101 1.26, Ru128 2.26", "Ru128": "C141 1.90, C143 1.90, C130 2.07, C132 2.16, C131 2.27, C129 2.27, C101 2.42, O100 2.26"}, "bader_charges_e": {"O100": -1.13, "Ru128": 0.91}, "gap_eV": {"r²SCAN+rVV10": 1.45, "HSE06-D3(BJ)": 2.46}, "dipole_e_Å": 0.23}], "positions_Å": {"the reaction's top": "O100 3.43 2.16 15.59; C101 3.28 1.05 16.10; Ru128 3.29 3.76 17.85; C129 3.74 2.14 19.35; C130 2.99 3.26 19.83; C131 1.64 3.38 19.39; C132 3.72 4.50 19.79; H133 4.79 2.07 19.61; H134 3.23 1.21 19.17; H135 1.08 4.26 19.66; H136 1.07 2.48 19.19; H137 3.19 5.42 20.04; H138 4.77 4.50 20.04; C139 0.49 3.56 16.73; O140 -0.40 4.25 16.86; C141 5.05 3.91 17.20; O142 6.16 4.04 16.94; C143 2.67 5.37 17.07; O144 2.32 6.37 16.63"}}], "not_searched": ["The clean face's reaction Ru(tmm)(CO)₃ → RuC₇H₆O₃(NH₂)*, with what it took from the face in brackets wasn't searched here."], "rates": {"celsius": [150, 250, 350], "gas_pressure_Pa": 10, "log10_collisions_with_a_site_per_second": [4.2, 4.2, 4.1], "the_whole_molecule": {"vibrations": "estimated", "entropy_of_adsorption_J_per_mol_K_at_250_C_and_1_bar": -184, "desorption": {"log10_rate_constant_per_second": {"r²SCAN+rVV10": [12.2, "at once", "at once"], "rev-vdW-DF2": ["at once", "at once", "at once"], "optB88-vdW": [10.7, 12.0, 12.9], "HSE06-D3(BJ)": ["at once", "at once", "at once"]}}, "log10_share_of_sites_taken_if_it_did_not_react": {"r²SCAN+rVV10": [-8.0, -9.1, -9.8], "rev-vdW-DF2": [-9.4, -10.3, -10.8], "optB88-vdW": [-6.5, -7.9, -8.8], "HSE06-D3(BJ)": [-9.3, -10.2, -10.7], "spread": [2.9, 2.4, 2.0]}}, "reactions": [{"equation": "Ru(tmm)(CO)₃ → Ru(tmm)(CO)₂* + CO"}, {"equation": "N–H* + Ru(tmm)(CO)₃ → N–Ru(CO)₃(tmm·H)*"}, {"equation": "[C₅HF₆O₂]* + Ru(tmm)(CO)₃ → [C₅HF₆O₂]Ru(tmm)(CO)₂* + CO, where the inhibitor's group is in square brackets", "vibrations": "estimated", "over_its_transition_state_from_the_bound_molecule": {"log10_prefactor_per_second_at_250_C": 12.9, "arrhenius_activation_energy_eV_at_250_C": {"r²SCAN+rVV10": 2.1, "rev-vdW-DF2": 2.19, "optB88-vdW": 2.03, "HSE06-D3(BJ)": 2.19}, "log10_rate_constant_per_second": {"r²SCAN+rVV10": [-12.0, -7.3, -4.0], "rev-vdW-DF2": [-13.1, -8.2, -4.8], "optB88-vdW": [-11.2, -6.6, -3.5], "HSE06-D3(BJ)": [-13.1, -8.2, -4.8], "spread": [1.9, 1.6, 1.3]}}, "log10_reverse_rate_constant_per_second": {"r²SCAN+rVV10": [7.7, 8.7, 9.5], "rev-vdW-DF2": [7.6, 8.7, 9.4], "optB88-vdW": [7.8, 8.8, 9.5], "HSE06-D3(BJ)": [8.6, 9.4, 10.1], "spread": [1.0, 0.7, 0.7]}, "desorption_of_its_by_product": "at once", "log10_chance_that_a_colliding_molecule_reacts_before_it_leaves": {"r²SCAN+rVV10": [-24.3, -20.5, -18.0], "rev-vdW-DF2": [-26.8, -22.6, -19.7], "optB88-vdW": [-21.9, -18.6, -16.4], "HSE06-D3(BJ)": [-26.7, -22.5, -19.6], "spread": [4.9, 4.0, 3.3]}, "log10_rate_per_site_per_second_if_it_were_the_only_reaction": {"r²SCAN+rVV10": [-20.0, -16.4, -13.8], "rev-vdW-DF2": [-22.6, -18.4, -15.6], "optB88-vdW": [-17.7, -14.5, -12.2], "HSE06-D3(BJ)": [-22.4, -18.3, -15.5], "spread": [4.9, 3.9, 3.4]}}]}}, "on_the_layer_with_one_molecule_missing": {"the_layer_alone": {"room_above_the_roomiest_site_Å": 4.8, "gap_eV": {"r²SCAN+rVV10": 1.56, "HSE06-D3(BJ)": 2.56}, "band_edges_from_the_vacuum_eV": {"r²SCAN+rVV10": {"highest_filled": -5.03, "lowest_empty": -3.47}, "HSE06-D3(BJ)": {"highest_filled": -5.64, "lowest_empty": -3.08}}, "dipole_e_Å": 0.16}, "binding": {"value": {"quantity": "adsorption energy of the whole precursor, which is negative where it binds", "eV": {"r²SCAN+rVV10": -0.78, "HSE06-D3(BJ)": -0.82, "optB88-vdW": -0.94, "rev-vdW-DF2": -0.66, "ωB97M-V": -0.83}, "agreement": "The slab's 5 methods with dispersion agree on the sign, and span 0.28 eV, or 36% of r²SCAN+rVV10's value."}, "held_by": "no bond or hydrogen bond, going by distances", "shortest_distances_Å": {"its C to the face's H": 2.46}, "height_of_its_Ru_above_the_undisturbed_layer's_highest_heavy_atom_Å": -0.1, "bader_charge_of_the_bound_molecule_e": 0.0}, "reactions": [{"sort": "loss of its CO to the gas", "equation": "Ru(tmm)(CO)₃ → Ru(tmm)(CO)₂* + CO", "outcome": "DFT converged a saddle. On the way in between the inhibitors, the potential found no hump that lay above both its own top of the reaction and a level 1.1 eV under the gas.", "doubts": ["Some of these results are doubtful; see the notes after them."], "values": [{"quantity": "energy of the saddle, from the layer and the gas apart", "eV": {"r²SCAN+rVV10": 1.09, "HSE06-D3(BJ)": 1.1, "optB88-vdW": 0.88, "rev-vdW-DF2": 1.22, "ωB97M-V": 0.99}, "agreement": "The slab's 5 methods with dispersion agree on the sign, and span 0.34 eV, or 31% of r²SCAN+rVV10's value."}, {"quantity": "barrier, from the bound precursor to the saddle", "eV": {"r²SCAN+rVV10": 1.86, "HSE06-D3(BJ)": 1.92, "optB88-vdW": 1.82, "rev-vdW-DF2": 1.88, "ωB97M-V": 1.82}, "agreement": "The slab's 5 methods with dispersion span 0.10 eV, or 5% of r²SCAN+rVV10's value."}, {"quantity": "that top less the same reaction's on the clean face, each from its own reactants apart, in its own cell and at its own best site, which needn't be the same one", "eV": {"r²SCAN+rVV10": 0.17, "HSE06-D3(BJ)": 0.26, "optB88-vdW": 0.17, "rev-vdW-DF2": 0.24, "ωB97M-V": 0.14}, "agreement": "The slab's 5 methods with dispersion agree on the sign, and span 0.12 eV, or 71% of r²SCAN+rVV10's value."}, {"quantity": "reaction energy with all the products on the surface, from the layer and the gas apart", "eV": {"r²SCAN+rVV10": 0.48, "HSE06-D3(BJ)": 0.36, "optB88-vdW": 0.3, "rev-vdW-DF2": 0.64, "ωB97M-V": 0.21}, "agreement": "The slab's 5 methods with dispersion agree on the sign, and span 0.43 eV, or 90% of r²SCAN+rVV10's value."}, {"quantity": "reaction energy with its last product in the gas, from the layer and the gas apart", "eV": {"r²SCAN+rVV10": 0.73, "HSE06-D3(BJ)": 0.61, "optB88-vdW": 0.6, "rev-vdW-DF2": 0.86, "ωB97M-V": 0.46}, "agreement": "The slab's 5 methods with dispersion agree on the sign, and span 0.40 eV, or 55% of r²SCAN+rVV10's value."}], "states": [{"state": "the reaction's top", "energy_eV": 1.09, "lengths_Å": {"Ru117–N100": 2.79, "Ru117–C130": 2.65}, "height_of_its_Ru_above_the_undisturbed_layer's_highest_heavy_atom_Å": -1.1, "bonded_neighbours_Å": {"N100": "H102 1.01, H101 1.01, Si64 1.74", "Ru117": "C132 1.88, C128 1.88, C119 2.07, C120 2.14, C121 2.25, C118 2.29", "C130": "O131 1.14"}, "bader_charges_e": {"N100": -1.57, "Ru117": 0.86, "C130": 1.1}, "gap_eV": {"r²SCAN+rVV10": 1.74, "HSE06-D3(BJ)": 2.72}, "dipole_e_Å": 0.0}, {"state": "the products on the surface", "energy_eV": 0.48, "lengths_Å": {"Ru117–N100": 2.25, "Ru117–C130": 3.74}, "height_of_its_Ru_above_the_undisturbed_layer's_highest_heavy_atom_Å": -1.7, "bonded_neighbours_Å": {"N100": "H101 1.02, H102 1.02, Si64 1.77, Ru117 2.25", "Ru117": "C132 1.86, C128 1.88, C119 2.07, C120 2.18, C121 2.25, C118 2.26, N100 2.25", "C130": "O131 1.13"}, "bader_charges_e": {"N100": -1.54, "Ru117": 0.9, "C130": 1.19}, "gap_eV": {"r²SCAN+rVV10": 1.91, "HSE06-D3(BJ)": 2.95}, "dipole_e_Å": -0.24}, {"state": "the surface without what leaves", "energy_eV": 0.73, "lengths_Å": {"Ru117–N100": 2.25}, "height_of_its_Ru_above_the_undisturbed_layer's_highest_heavy_atom_Å": -1.7, "bonded_neighbours_Å": {"N100": "H102 1.02, H101 1.02, Si64 1.77, Ru117 2.25", "Ru117": "C132 1.86, C128 1.88, C119 2.07, C120 2.18, C121 2.25, C118 2.25, N100 2.25"}, "bader_charges_e": {"N100": -1.52, "Ru117": 0.9}, "gap_eV": {"r²SCAN+rVV10": 1.93, "HSE06-D3(BJ)": 2.97}, "dipole_e_Å": -0.26}], "notes_on_the_results": {"doubts": ["Its saddle wasn't followed down to the reactants and the products."]}}, {"sort": "addition of the face's N–H to its tmm ligand and its Ru", "equation": "N–H* + Ru(tmm)(CO)₃ → N–Ru(CO)₃(tmm·H)*", "outcome": "DFT converged a saddle, which in the learned potential leads from the whole precursor to the products. On the way in between the inhibitors, the potential found no hump that lay above both its own top of the reaction and a level 1.1 eV under the gas.", "values": [{"quantity": "energy of the saddle, from the layer and the gas apart", "eV": {"r²SCAN+rVV10": 0.39, "HSE06-D3(BJ)": 0.39, "optB88-vdW": 0.1, "rev-vdW-DF2": 0.41, "ωB97M-V": 0.59}, "agreement": "The slab's 5 methods with dispersion agree on the sign, and span 0.49 eV, or 126% of r²SCAN+rVV10's value."}, {"quantity": "barrier, from the bound precursor to the saddle", "eV": {"r²SCAN+rVV10": 1.16, "HSE06-D3(BJ)": 1.21, "optB88-vdW": 1.05, "rev-vdW-DF2": 1.07, "ωB97M-V": 1.42}, "agreement": "The slab's 5 methods with dispersion span 0.37 eV, or 32% of r²SCAN+rVV10's value."}, {"quantity": "that top less the same reaction's on the clean face, each from its own reactants apart, in its own cell and at its own best site, which needn't be the same one", "eV": {"r²SCAN+rVV10": 0.01, "HSE06-D3(BJ)": 0.04, "optB88-vdW": -0.03, "rev-vdW-DF2": 0.02, "ωB97M-V": 0.04}, "agreement": "The slab's 5 methods with dispersion lie on both sides of zero, and span 0.07 eV."}, {"quantity": "reaction energy with all the products on the surface, from the layer and the gas apart", "eV": {"r²SCAN+rVV10": -0.4, "HSE06-D3(BJ)": -0.45, "optB88-vdW": -0.6, "rev-vdW-DF2": -0.27, "ωB97M-V": -0.45}, "agreement": "The slab's 5 methods with dispersion agree on the sign, and span 0.33 eV, or 82% of r²SCAN+rVV10's value."}], "states": [{"state": "the reaction's top", "energy_eV": 0.39, "lengths_Å": {"H101–C118": 2.32, "Ru117–N100": 2.87, "N100–H101": 1.02, "Ru117–C118": 3.13}, "height_of_its_Ru_above_the_undisturbed_layer's_highest_heavy_atom_Å": -0.6, "bonded_neighbours_Å": {"N100": "H102 1.01, H101 1.02, Si64 1.73", "H101": "N100 1.02", "Ru117": "C132 1.83, C128 1.93, C130 1.93, C120 2.19, C121 2.19, C119 2.30", "C118": "H123 1.09, H122 1.09, C119 1.37"}, "bader_charges_e": {"N100": -1.58, "H101": 0.4, "Ru117": 0.93, "C118": -0.12}, "gap_eV": {"r²SCAN+rVV10": 1.57, "HSE06-D3(BJ)": 2.28}, "dipole_e_Å": -0.25}, {"state": "the products on the surface", "energy_eV": -0.4, "lengths_Å": {"H101–C118": 1.09, "Ru117–N100": 2.13, "N100–H101": 2.49, "Ru117–C118": 3.36}, "height_of_its_Ru_above_the_undisturbed_layer's_highest_heavy_atom_Å": -1.3, "bonded_neighbours_Å": {"N100": "H102 1.01, Si64 1.69, Ru117 2.13", "H101": "C118 1.09", "Ru117": "C132 1.89, C128 1.90, C130 1.90, C120 2.28, C121 2.30, C119 2.32, N100 2.13", "C118": "H101 1.09, H123 1.09, H122 1.10, C119 1.49"}, "bader_charges_e": {"N100": -1.68, "H101": 0.05, "Ru117": 1.05, "C118": 0.03}, "gap_eV": {"r²SCAN+rVV10": 1.51, "HSE06-D3(BJ)": 2.49}, "dipole_e_Å": 0.14}], "positions_Å": {"the reaction's top": "Si64 7.90 7.47 12.54; N100 6.96 7.38 14.00; H101 6.61 6.45 14.20; H102 6.17 8.01 14.10; Ru117 7.18 7.44 16.86; C118 4.79 5.92 15.54; C119 5.25 6.19 16.80; C120 5.07 7.47 17.46; C121 6.37 5.48 17.41; H122 5.06 5.00 15.02; H123 4.09 6.58 15.04; H124 4.97 7.45 18.54; H125 4.42 8.20 16.98; H126 6.32 5.36 18.49; H127 6.76 4.61 16.90; C128 7.29 9.28 16.28; O129 7.31 10.37 15.94; C130 8.93 6.92 16.23; O131 9.99 6.64 15.89; C132 7.68 7.75 18.60; O133 7.98 7.94 19.69"}}, {"sort": "an attack at a lone pair of the inhibitor's O", "equation": "[C₅HF₆O₂]* + Ru(tmm)(CO)₃ → [C₅HF₆O₂]Ru(tmm)(CO)₂* + CO", "outcome": "DFT converged a saddle, which in the learned potential leads from the whole precursor to the products. On the way in between the inhibitors, the potential found no hump that lay above both its own top of the reaction and a level 1.1 eV under the gas.", "values": [{"quantity": "energy of the saddle, from the layer and the gas apart", "eV": {"r²SCAN+rVV10": 1.2, "HSE06-D3(BJ)": 1.22, "optB88-vdW": 0.95, "rev-vdW-DF2": 1.3, "ωB97M-V": 1.03}, "agreement": "The slab's 5 methods with dispersion agree on the sign, and span 0.35 eV, or 29% of r²SCAN+rVV10's value."}, {"quantity": "barrier, from the bound precursor to the saddle", "eV": {"r²SCAN+rVV10": 1.98, "HSE06-D3(BJ)": 2.04, "optB88-vdW": 1.89, "rev-vdW-DF2": 1.96, "ωB97M-V": 1.86}, "agreement": "The slab's 5 methods with dispersion span 0.18 eV, or 9% of r²SCAN+rVV10's value."}, {"quantity": "reaction energy with all the products on the surface, from the layer and the gas apart", "eV": {"r²SCAN+rVV10": 0.67, "HSE06-D3(BJ)": 0.7, "optB88-vdW": 0.42, "rev-vdW-DF2": 0.79, "ωB97M-V": 0.46}, "agreement": "The slab's 5 methods with dispersion agree on the sign, and span 0.37 eV, or 55% of r²SCAN+rVV10's value."}, {"quantity": "reaction energy with its last product in the gas, from the layer and the gas apart", "eV": {"r²SCAN+rVV10": 0.89, "HSE06-D3(BJ)": 0.94, "optB88-vdW": 0.7, "rev-vdW-DF2": 0.99, "ωB97M-V": 0.69}, "agreement": "The slab's 5 methods with dispersion agree on the sign, and span 0.30 eV, or 34% of r²SCAN+rVV10's value."}], "states": [{"state": "the reaction's top", "energy_eV": 1.2, "lengths_Å": {"Ru117–O103": 2.7, "Ru117–C128": 2.96}, "height_of_its_Ru_above_the_undisturbed_layer's_highest_heavy_atom_Å": -0.6, "bonded_neighbours_Å": {"O103": "C104 1.22", "Ru117": "C130 1.87, C132 1.88, C119 2.08, C121 2.13, C120 2.28, C118 2.28", "C128": "O129 1.13"}, "bader_charges_e": {"O103": -1.17, "Ru117": 0.88, "C128": 1.16}, "gap_eV": {"r²SCAN+rVV10": 1.45, "HSE06-D3(BJ)": 2.44}, "dipole_e_Å": 0.2}, {"state": "the products on the surface", "energy_eV": 0.67, "lengths_Å": {"Ru117–O103": 2.23, "Ru117–C128": 5.66}, "height_of_its_Ru_above_the_undisturbed_layer's_highest_heavy_atom_Å": -0.7, "bonded_neighbours_Å": {"O103": "C104 1.23, Ru117 2.23", "Ru117": "C130 1.88, C132 1.89, C119 2.07, C121 2.15, C120 2.25, C118 2.26, O103 2.23", "C128": "O129 1.13"}, "bader_charges_e": {"O103": -1.18, "Ru117": 0.92, "C128": 1.21}, "gap_eV": {"r²SCAN+rVV10": 1.45, "HSE06-D3(BJ)": 2.4}, "dipole_e_Å": 0.13}, {"state": "the surface without what leaves", "energy_eV": 0.89, "lengths_Å": {"Ru117–O103": 2.23}, "height_of_its_Ru_above_the_undisturbed_layer's_highest_heavy_atom_Å": -0.7, "bonded_neighbours_Å": {"O103": "C104 1.23, Ru117 2.23", "Ru117": "C130 1.88, C132 1.89, C119 2.07, C121 2.15, C120 2.25, C118 2.26, O103 2.23"}, "bader_charges_e": {"O103": -1.18, "Ru117": 0.92}, "gap_eV": {"r²SCAN+rVV10": 1.45, "HSE06-D3(BJ)": 2.4}, "dipole_e_Å": 0.13}]}], "not_searched": ["The clean face's reaction Ru(tmm)(CO)₃ → RuC₇H₆O₃(NH₂)*, with what it took from the face in brackets wasn't searched here."], "rates": {"celsius": [150, 250, 350], "gas_pressure_Pa": 10, "log10_collisions_with_a_site_per_second": [4.2, 4.2, 4.1], "the_whole_molecule": {"vibrations": "estimated", "entropy_of_adsorption_J_per_mol_K_at_250_C_and_1_bar": -184, "desorption": {"log10_prefactor_per_second_at_250_C": 17.6, "arrhenius_activation_energy_eV_at_250_C": {"r²SCAN+rVV10": 0.66, "rev-vdW-DF2": 0.55, "optB88-vdW": 0.83, "HSE06-D3(BJ)": 0.71, "ωB97M-V": 0.72}, "log10_rate_constant_per_second": {"r²SCAN+rVV10": [9.6, 11.2, 12.2], "rev-vdW-DF2": [11.0, 12.3, "at once"], "optB88-vdW": [7.7, 9.6, 10.8], "HSE06-D3(BJ)": [9.1, 10.8, 11.8], "ωB97M-V": [9.0, 10.6, 11.7], "spread": [3.3, 2.7, null]}}, "log10_share_of_sites_taken_if_it_did_not_react": {"r²SCAN+rVV10": [-5.4, -7.0, -8.0], "rev-vdW-DF2": [-6.8, -8.1, -9.0], "optB88-vdW": [-3.4, -5.4, -6.7], "HSE06-D3(BJ)": [-4.9, -6.6, -7.7], "ωB97M-V": [-4.7, -6.5, -7.6], "spread": [3.4, 2.7, 2.3]}}, "reactions": [{"equation": "Ru(tmm)(CO)₃ → Ru(tmm)(CO)₂* + CO", "vibrations": "estimated", "over_its_transition_state_from_the_bound_molecule": {"log10_prefactor_per_second_at_250_C": 13.1, "arrhenius_activation_energy_eV_at_250_C": {"r²SCAN+rVV10": 1.84, "rev-vdW-DF2": 1.86, "optB88-vdW": 1.79, "HSE06-D3(BJ)": 1.89, "ωB97M-V": 1.79}, "log10_rate_constant_per_second": {"r²SCAN+rVV10": [-8.8, -4.6, -1.8], "rev-vdW-DF2": [-9.0, -4.8, -1.9], "optB88-vdW": [-8.2, -4.2, -1.4], "HSE06-D3(BJ)": [-9.4, -5.1, -2.2], "ωB97M-V": [-8.3, -4.2, -1.4], "spread": [1.2, 0.9, 0.8]}}, "log10_reverse_rate_constant_per_second": {"r²SCAN+rVV10": [5.5, 6.8, 7.8], "rev-vdW-DF2": [5.8, 7.1, 8.0], "optB88-vdW": [5.8, 7.1, 8.0], "HSE06-D3(BJ)": [4.0, 5.6, 6.7], "ωB97M-V": [3.4, 5.2, 6.4], "spread": [2.4, 1.9, 1.6]}, "desorption_of_its_by_product": {"log10_rate_constant_per_second": {"r²SCAN+rVV10": ["at once", "at once", "at once"], "rev-vdW-DF2": ["at once", "at once", "at once"], "optB88-vdW": [12.8, "at once", "at once"], "HSE06-D3(BJ)": ["at once", "at once", "at once"], "ωB97M-V": ["at once", "at once", "at once"]}}, "log10_chance_that_a_colliding_molecule_reacts_before_it_leaves": {"r²SCAN+rVV10": [-18.4, -15.8, -13.9], "rev-vdW-DF2": [-20.0, -17.1, -15.0], "optB88-vdW": [-15.9, -13.7, -12.2], "HSE06-D3(BJ)": [-18.5, -15.9, -14.0], "ωB97M-V": [-17.2, -14.8, -13.1], "spread": [4.1, 3.4, 2.8]}, "log10_rate_per_site_per_second_if_it_were_the_only_reaction": {"r²SCAN+rVV10": [-14.2, -11.6, -9.8], "rev-vdW-DF2": [-15.8, -12.9, -10.9], "optB88-vdW": [-11.7, -9.6, -8.1], "HSE06-D3(BJ)": [-14.3, -11.7, -9.9], "ωB97M-V": [-13.0, -10.7, -9.0], "spread": [4.1, 3.3, 2.8]}}, {"equation": "N–H* + Ru(tmm)(CO)₃ → N–Ru(CO)₃(tmm·H)*", "note": "By r²SCAN+rVV10 at 150 °C its product mostly falls back, so its rate rests on the assumed further step, and would be higher if that is quicker.", "vibrations": "calculated and estimated", "over_its_transition_state_from_the_bound_molecule": {"log10_prefactor_per_second_at_250_C": 13.0, "arrhenius_activation_energy_eV_at_250_C": {"r²SCAN+rVV10": 1.13, "rev-vdW-DF2": 1.03, "optB88-vdW": 1.01, "HSE06-D3(BJ)": 1.17, "ωB97M-V": 1.39}, "log10_rate_constant_per_second": {"r²SCAN+rVV10": [-0.5, 2.1, 3.8], "rev-vdW-DF2": [0.7, 3.0, 4.6], "optB88-vdW": [0.9, 3.2, 4.8], "HSE06-D3(BJ)": [-1.0, 1.7, 3.5], "ωB97M-V": [-3.6, -0.4, 1.7], "spread": [4.5, 3.6, 3.1]}}, "log10_reverse_rate_constant_per_second": {"r²SCAN+rVV10": [3.9, 5.6, 6.8], "rev-vdW-DF2": [5.1, 6.7, 7.7], "optB88-vdW": [4.8, 6.4, 7.4], "HSE06-D3(BJ)": [3.2, 5.1, 6.4], "ωB97M-V": [0.8, 3.1, 4.7], "spread": [4.3, 3.6, 3.0]}, "log10_rate_of_first_reaching_its_product_per_site_per_second": {"r²SCAN+rVV10": [-5.9, -4.9, -4.2], "rev-vdW-DF2": [-6.1, -5.1, -4.4], "optB88-vdW": [-2.5, -2.2, -1.9], "HSE06-D3(BJ)": [-5.9, -4.9, -4.2], "ωB97M-V": [-8.3, -6.9, -5.9], "spread": [5.8, 4.7, 4.0]}, "log10_rate_per_site_per_second_if_it_were_the_only_reaction": {"r²SCAN+rVV10": [-9.8, -10.5, -11.0], "rev-vdW-DF2": [-11.3, -11.8, -12.1], "optB88-vdW": [-7.3, -8.6, -9.4], "HSE06-D3(BJ)": [-9.1, -10.0, -10.6], "ωB97M-V": [-9.2, -10.0, -10.6], "spread": [4.0, 3.2, 2.7]}}, {"equation": "[C₅HF₆O₂]* + Ru(tmm)(CO)₃ → [C₅HF₆O₂]Ru(tmm)(CO)₂* + CO, where the inhibitor's group is in square brackets", "vibrations": "estimated", "over_its_transition_state_from_the_bound_molecule": {"log10_prefactor_per_second_at_250_C": 13.2, "log10_rate_constant_per_second": {"r²SCAN+rVV10": [-10.0, -5.5, -2.5], "rev-vdW-DF2": [-9.8, -5.4, -2.4], "optB88-vdW": [-8.9, -4.7, -1.8], "HSE06-D3(BJ)": [-10.7, -6.1, -3.0], "ωB97M-V": [-8.6, -4.4, -1.6], "spread": [2.1, 1.7, 1.4]}}, "log10_rate_per_site_per_second_if_it_were_the_only_reaction": {"r²SCAN+rVV10": [-15.4, -12.5, -10.6], "rev-vdW-DF2": [-16.6, -13.5, -11.4], "optB88-vdW": [-12.3, -10.1, -8.5], "HSE06-D3(BJ)": [-15.6, -12.7, -10.7], "ωB97M-V": [-13.3, -10.9, -9.2], "spread": [4.3, 3.4, 2.9]}}]}}, "run_times": ["annealing of the layer with the learned potential PET-MAD and D3(BJ), 2 runs (116 to 127 atoms): 242 to 248 s each on 16 vCPUs (Intel Xeon).", "search for the precursor's poses on the layer with the learned potential PET-MAD and D3(BJ), 2 runs (133 to 144 atoms): 453 to 587 s each on 16 vCPUs (AMD EPYC, Intel Xeon).", "search for the precursor's reaction in the layer with the learned potential PET-MAD and D3(BJ), 6 runs (133 to 144 atoms): 1,561 to 2,430 s each on 16 vCPUs (AMD EPYC, Intel Xeon).", "r²SCAN+rVV10 relaxation of a molecule in the DFT code, with the learned potential PET-MAD choosing the steps, 2 runs (2 to 17 atoms): 12 to 77 s each on 8 vCPUs (AMD EPYC).", "r²SCAN+rVV10 single point of a molecule in the DFT code, with a search for lower electronic states, 2 runs (2 to 17 atoms): 19 to 88 s each on 8 vCPUs (AMD EPYC).", "r²SCAN+rVV10 relaxation, with the learned potential PET-MAD choosing the steps, 24 runs (116 to 144 atoms): 25 to 185 s each on 16 vCPUs (AMD EPYC, Intel Xeon).", "anneals by molecular dynamics, and relaxations with a learned potential, and not DFT, 10 runs (133 to 144 atoms): 50 to 176 s each on one shared H100.", "r²SCAN+rVV10 single point, with a search for lower electronic states, 23 runs (116 to 144 atoms): 64 to 564 s each on 16 vCPUs (AMD EPYC, Intel Xeon).", "r²SCAN+rVV10 search for a saddle in the DFT code, with the learned potential PET-MAD choosing the steps, 10 runs (133 to 144 atoms): 157 to 570 s each on 16 vCPUs (AMD EPYC, Intel Xeon).", "rev-vdW-DF2 single point, with a search for lower electronic states, 5 runs (116 to 144 atoms): 28 to 46 s each on 16 vCPUs (AMD EPYC).", "optB88-vdW single point, with a search for lower electronic states, 5 runs (116 to 144 atoms): 34 to 137 s each on 16 vCPUs (AMD EPYC, Intel Xeon).", "HSE06-D3(BJ) single point, with a search for lower electronic states, 4 runs (116 to 127 atoms): 16 to 20 s each on one H100.", "rev-vdW-DF2 single point of a molecule in the DFT code, with a search for lower electronic states, 2 runs (2 to 17 atoms): 11 to 53 s each on 8 vCPUs (AMD EPYC, Intel Xeon).", "optB88-vdW single point of a molecule in the DFT code, with a search for lower electronic states, 2 runs (2 to 17 atoms): 10 to 62 s each on 8 vCPUs (AMD EPYC, Intel Xeon).", "HSE06-D3(BJ) single point of a molecule in the DFT code, with a search for lower electronic states (17 atoms): 12 s on one H100.", "HSE06-D3(BJ) single point of a molecule in the DFT code, with a search for lower electronic states (2 atoms): 19 s on 8 vCPUs (Intel Xeon).", "rev-vdW-DF2 single points on 9 structures in the DFT code, with a search for lower electronic states, 2 runs (133 to 144 atoms): 303 to 653 s each on 16 vCPUs (AMD EPYC, Intel Xeon).", "optB88-vdW single points on 9 structures in the DFT code, with a search for lower electronic states, 2 runs (133 to 144 atoms): 829 to 1,168 s each on 16 vCPUs (Intel Xeon).", "HSE06-D3(BJ) single points on 9 structures in the DFT code, with a search for lower electronic states, 2 runs (133 to 144 atoms): 147 to 179 s each on one H100.", "ωB97M-V single point, with a search for lower electronic states, 3 runs (116 atoms): 31 to 40 s each on one H100.", "ωB97M-V single point of a molecule in the DFT code, with a search for lower electronic states (17 atoms): 21 s on one H100.", "ωB97M-V single point of a molecule in the DFT code, with a search for lower electronic states (2 atoms): 28 s on 8 vCPUs (AMD EPYC).", "ωB97M-V single points on 9 structures in the DFT code, with a search for lower electronic states (133 atoms): 267 s on one H100.", "r²SCAN+rVV10 force constants by finite differences in the DFT code, 2 runs (133 atoms): 416 to 1,211 s each on 16 vCPUs (AMD EPYC, Intel Xeon).", "r²SCAN+rVV10 force constants by finite differences in the DFT code (17 atoms): 1,204 s on 8 vCPUs (Intel Xeon).", "HSE06-D3(BJ) single point, with a search for lower electronic states (144 atoms): 196 s on 16 vCPUs (AMD EPYC).", "ωB97M-V single point, with a search for lower electronic states (144 atoms): 608 s on 16 vCPUs (AMD EPYC)."]}